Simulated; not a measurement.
{"formula": "C12H2AgBr2N4", "space_group": "P-1", "property": "orbital make-up of the electronic states", "method": {"name": "r²SCAN+rVV10, with Löwdin's projections of the states", "program": "our DFT code", "known_error": "In our tests on 61 crystals, our DFT code and VASP agreed within 0.05 eV on a centre and 1 point on a share nine times in ten, but another choice of orbitals often changes a share by 10 to 60% of itself, and typically moves a centre by 0.1 eV, or by 0.3 for an early metal's d and 0.7 for a metal's p."}, "notes": ["Our DFT code projects the states on free atoms' orbitals, made orthogonal by Löwdin's method, and our own script averages over energy, so counts and shares are approximate.", "A shell's centre is the mean energy of the middle 80% of its filled states, over all its element's atoms, and its marks are the means around their 10% and 90% points. Its count includes its share of the bonds, so a formally empty shell has one too.", "Energies are from the valence-band top, and states are counted down to −12 eV. A shell may have gaps between its marks, so its centre is a mean and needn't be a level. Weight in a distant band can pull a mark far out, and the centre too.", "The shares of the highest filled and the lowest empty state are means over any states that are degenerate with them. Those within 0.3 eV can differ, since a flatter band nearby can outweigh that state.", "The rest of the states lies in shells that aren't named, such as most elements' outer s, or in no orbital, as between the atoms. Most metals' empty p shells aren't projected on, so their neighbours' counts and shares take in part of that weight.", "These states are calculated without spin–orbit coupling, which would split Br 4p.", "The remaining notes are on the crystal's structure and ground state.", "r²SCAN+rVV10 puts Cu's and Ag's filled d levels too high, so such a compound's gap is typically 0.6 to 1.1 eV too narrow, and can close."], "caution": "Some of these results are doubtful; see the notes after them.", "values": {"filled_shells": {"Ag 4d": {"electrons_per_atom": 9.8, "centre_eV": -2.23, "lower_mark_eV": -4.6, "upper_mark_eV": -1.0}, "C 2p": {"electrons_per_atom": 2.5, "centre_eV": -5.88, "lower_mark_eV": -10.3, "upper_mark_eV": -2.1}, "N 2p": {"electrons_per_atom": 3.6, "centre_eV": -4.7, "lower_mark_eV": -6.5, "upper_mark_eV": -2.0}, "H 1s": {"electrons_per_atom": 0.6, "centre_eV": -6.66, "lower_mark_eV": -9.6, "upper_mark_eV": -4.4}, "Br 4p": {"electrons_per_atom": 4.9, "centre_eV": -3.31, "lower_mark_eV": -6.6, "upper_mark_eV": -1.7}}, "shares_within_0.3_eV_of_the_valence_band_top_percent": {"C 2p": 55, "N 2p": 30, "Ag 4d": 9, "Br 4p": 3, "the rest": 3}, "shares_within_0.3_eV_of_the_conduction_band_bottom_percent": {"C 2p": 64, "N 2p": 29, "Ag 4d": 3, "Br 4p": 2, "the rest": 2}, "shares_of_the_highest_filled_state_percent": {"C 2p": 53, "N 2p": 30, "Ag 4d": 11, "Br 4p": 3, "the rest": 3}, "shares_of_the_lowest_empty_state_percent": {"C 2p": 66, "N 2p": 30, "Br 4p": 2, "Ag 4d": 1, "the rest": 2}}, "structure": {"cell": {"a": 7.185, "b": 7.713, "c": 11.509, "alpha": 84.25, "beta": 74.06, "gamma": 65.34}, "sites": [["Ag", "2i", 0.2249, 0.0094, 0.0152], ["C", "2i", 0.139, 0.6895, 0.7882], ["C", "2i", 0.1743, 0.5142, 0.7413], ["C", "2i", 0.18, 0.3743, 0.8301], ["C", "2i", 0.2118, 0.4925, 0.614], ["C", "2i", 0.2217, 0.6475, 0.5388], ["C", "2i", 0.2438, 0.3275, 0.5529], ["C", "2i", 0.2575, 0.6408, 0.4159], ["C", "2i", 0.275, 0.3224, 0.4301], ["C", "2i", 0.2804, 0.4785, 0.3552], ["C", "2i", 0.2941, 0.6041, 0.1426], ["C", "2i", 0.3071, 0.4598, 0.2285], ["C", "2i", 0.3496, 0.2833, 0.1798], ["N", "2i", 0.1062, 0.8354, 0.8283], ["N", "2i", 0.1806, 0.2723, 0.9114], ["N", "2i", 0.2812, 0.7154, 0.066], ["N", "2i", 0.3897, 0.1367, 0.1375], ["H", "2i", 0.2039, 0.7757, 0.5799], ["H", "2i", 0.295, 0.1935, 0.3889], ["Br", "2i", 0.2393, 0.1072, 0.6388], ["Br", "2i", 0.2859, 0.8535, 0.3298]], "relaxed_in": "r²SCAN+rVV10", "starting_structure": "a measured one from the Crystallography Open Database"}, "ground_state": {"method": "r²SCAN+rVV10", "program": "our DFT code", "energy_above_hull_meV_per_atom": 478, "magnetic_order": "none"}, "notes_on_the_results": {"notes": ["What a shell has below the lowest energy that is counted, as in the 2s bands of N, O and F, is left out, so its count can be short. That limit may run through a band here, so the marks and centres of C 2p may depend on it."]}, "run_times": {"this_property": ["Our DFT code, r²SCAN+rVV10 single point with density of states (42 atoms, 60 k-points, 360-point k-mesh for the density of states): 2.1 min on 16 vCPUs (AMD EPYC)."]}}